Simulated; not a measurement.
{"formula": "Mg8GaSn2", "space_group": "C2/m", "property": "orbital make-up of the electronic states", "method": {"name": "r²SCAN, with Löwdin's projections of the states", "program": "our DFT code", "known_error": "In our tests on 61 crystals, our DFT code and VASP agreed within 0.05 eV on a centre and 1 point on a share nine times in ten, but another choice of orbitals often changes a share by 10 to 60% of itself, and typically moves a centre by 0.1 eV, or by 0.3 for an early metal's d and 0.7 for a metal's p."}, "notes": ["Our DFT code projects the states on free atoms' orbitals, made orthogonal by Löwdin's method, and our own script averages over energy, so counts and shares are approximate.", "A shell's centre is the mean energy of the middle 80% of its filled states, over all its element's atoms, and its marks are the means around their 10% and 90% points. Its count includes its share of the bonds, so a formally empty shell has one too.", "Energies are from the Fermi level, and states are counted down to −17 eV. A shell may have gaps between its marks, so its centre is a mean and needn't be a level. Weight in a distant band can pull a mark far out, and the centre too.", "Densities of states are of both spins, and are converged to about 5%, except beside narrow peaks and in dips. Those at the Fermi level are averaged over about 0.1 eV, so beside a steep edge they take in its tail.", "These states are calculated without spin–orbit coupling, which would split Sn 5p."], "caution": "Some of these results are doubtful; see the notes after them.", "values": {"filled_shells": {"Ga 4s": {"electrons_per_atom": 1.6, "centre_eV": -6.76, "lower_mark_eV": -8.0, "upper_mark_eV": -2.9}, "Ga 4p": {"electrons_per_atom": 3.9, "centre_eV": -2.77, "lower_mark_eV": -5.0, "upper_mark_eV": -1.0}, "Sn 5s": {"electrons_per_atom": 1.8, "centre_eV": -8.0, "lower_mark_eV": -9.2, "upper_mark_eV": -3.7}, "Sn 5p": {"electrons_per_atom": 4.3, "centre_eV": -3.04, "lower_mark_eV": -5.1, "upper_mark_eV": -1.2}}, "states_at_the_fermi_level_per_eV_per_atom": 0.35, "mean_states_per_eV_per_atom_in_ranges_from_the_fermi_level": {"−1.5 to 0 eV": 0.3, "−0.3 to 0 eV": 0.31, "0 to 0.3 eV": 0.4, "0 to 1.5 eV": 0.42}, "shares_at_the_fermi_level_percent": {"Sn 5p": 11, "Ga 4p": 6, "Sn 5s": 2, "Ga 4s": 2, "the rest": 79}, "states_at_the_fermi_level_per_eV_per_atom_of_its_element": {"Ga 4s": 0.073, "Ga 4p": 0.22, "Sn 5s": 0.043, "Sn 5p": 0.22}}, "structure": {"cell": {"a": 16.115, "b": 4.735, "c": 7.007, "beta": 113.3}, "sites": [["Mg", "4i", 0.0863, 0, 0.4371], ["Mg", "4i", 0.16, 0, 0.9295], ["Mg", "4i", 0.3168, 0, 0.7425], ["Mg", "4i", 0.4757, 0, 0.2004], ["Ga", "2a", 0, 0, 0], ["Sn", "4i", 0.3196, 0, 0.3242]], "relaxed_in": "r²SCAN", "starting_structure": "a calculated one from the Alexandria database"}, "ground_state": {"method": "r²SCAN", "program": "our DFT code", "energy_above_hull_meV_per_atom": 99, "magnetic_order": "none"}, "notes_on_the_results": {"notes": ["Within 1.5 eV of the Fermi level the density of states, per eV and atom and averaged over about 0.1 eV, is highest (0.47) at the upper end of that range. Within 1.5 eV of the Fermi level it is lowest (0.25) at −0.45 eV.", "The rest of the states lies in shells that aren't named, such as most elements' outer s, or in no orbital, as between the atoms. At the Fermi level it is so large that the named shells are a poor description. Most metals' empty p shells aren't projected on, so their neighbours' counts and shares take in part of that weight."]}, "run_times": {"this_property": ["Our DFT code, r²SCAN single point with density of states (11 atoms, 384 k-points, 2,250-point k-mesh for the density of states): 51 s on 16 vCPUs (AMD EPYC)."]}}